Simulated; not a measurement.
{"formula": "La2AuSn", "space_group": "P2_1/m", "property": "Mössbauer parameters", "of": {"nucleus": "119Sn"}, "method": {"name": "r²SCAN", "program": "dft", "known_error": "In our tests its isomer shifts missed 27 measured ones by 0.12 mm/s on average, and its splittings were typically a quarter off, and too large for tin(II)."}, "notes": ["The parameters are for atoms at rest. Velocities are for the γ ray of 23.87 keV. The splitting has the sign of eQVzz, for the excited level's tabulated quadrupole moment Q of −132 mb (Stone, IAEA, INDC(NDS)-0833, 2021).", "The hyperfine field rests on the calculated magnetic order, leaves out its orbital and dipolar parts, and isn't given as a value. At Sb in Pd₂MnSb it was 15% too large (Phys. Rev. C 13, OSTI 7362589).", "The isomer shift is against CaSnO₃ or SnO₂, from the density at the nucleus by a straight line that is fitted to the measured shifts of 27 sites. How well it ranks similar crystals hasn't been tested.", "Spin–orbit coupling is left out, which can move the gradients at and beside Au and Sn. In our tests it moved some heavy elements' by next to nothing, and Bi's in Bi₂Se₃ by over half.", "The gradients are those of the magnetic state, whose order, uneven filling of the orbitals or slight distortion can give a site a gradient or an asymmetry that the structure's symmetry forbids.", "Where the asymmetry is near 1, the signs and Vzz's axis say little."], "caution": "The crystal's structure or ground state is in some doubt; see the notes after the results.", "values": {"sites": {"Sn": {"isomer_shift_mm_per_s": 1.92, "quadrupole_splitting_mm_per_s": 0.56, "Vzz_1e21_V_per_m2": 5.82, "asymmetry": 0.99, "contact_hyperfine_field_T": null}}}, "structure": {"cell": {"a": 6.432, "b": 4.61, "c": 8.777, "beta": 110.72}, "sites": [["La", "2e", 0.2167, 0.25, 0.4398], ["La", "2e", 0.2212, 0.25, 0.9162], ["Au", "2e", 0.6645, 0.25, 0.2953], ["Sn", "2e", 0.6657, 0.25, 0.7921]], "relaxed_in": "r²SCAN", "starting_structure": "a calculated one from the Alexandria database"}, "ground_state": {"method": "r²SCAN", "program": "dft", "energy_above_hull_meV_per_atom": 45, "magnetic_order": "ferromagnetic", "kind_of_order_is_decided_in_this_method": false}, "notes_on_the_results": {"notes": ["At Sn the asymmetry is so near 1 that the quadrupole splitting and Vzz have no sign.", "At Sn the calculation gives a contact hyperfine field of −3.0 T, counted as positive along the crystal's net spin moment.", "By Löwdin's projections, Sn's valence shell holds 1.43 s and 3.27 p electrons, of which the p orbital along the axis of Vzz holds 1.06 electrons, and the two across it 1.10 each on average. These counts move charge from anions to cations, so they compare only between sites with like neighbours, and to about 0.03 electron. In our tests an imbalance of under 0.2 electron followed the gradient poorly. In a few test crystals an s electron was worth about +3.6 mm/s of shift, and a p electron −0.4.", "The remaining notes are on the crystal's structure and ground state.", "The magnetic order is undecided, since the lowest states are too close to rank with confidence. DFT often gives a metal weak moments that the real one lacks, so this one's may not be real."]}, "run_times": {"this_property": ["r²SCAN single point with electric field gradients, 2 runs (8 atoms, spin-polarised): 99 s (756 k-points) and 3.5 min (1,584 k-points) on 16 vCPUs.", "r²SCAN single point (8 atoms, 360 k-points, spin-polarised): 73 s on 16 vCPUs (AMD EPYC).", "Together these used 1.7 vCPU-hours."]}}